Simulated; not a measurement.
{"formula": "Hg2RuBr8", "space_group": "P-1", "property": "magnetic ordering temperature, exchange couplings and magnons", "method": {"name": "r²SCAN+rVV10 fit to collinear orders' energies, with a classical Monte Carlo", "program": "The DFT code and UppASD 6.0.2", "known_error": "On insulators in our tests, it came within a quarter of the measured ordering temperature for 8 of 17, and was mostly too high."}, "notes": ["These values belong to the calculated collinear order, which may well not be the real one, and another order would have others.", "The couplings are from the energies of collinear orders, with the relaxed crystal held. 11 runs were made, in cells of up to 44 atoms. The k-meshes have 16 to 32 points.", "The model leaves out anisotropy, which can hold a collinear order against a small gain.", "The Curie–Weiss temperature is much rougher than an ordering temperature, and can have the wrong sign where couplings compete.", "A coupling's neighbours are the number of such pairs that an atom of its first site has, on average.", "With the same couplings, quantum spins S would have mean-field and Curie–Weiss temperatures (S + 1)/S times as large as these classical ones.", "The values leave out spin–orbit coupling.", "The remaining notes are on the crystal's structure and ground state.", "Without a U, the gap in r²SCAN+rVV10 of a compound with moments on an open d shell can be several times too narrow.", "The magnetic orders were compared without spin–orbit coupling, which is strong on Ru, and can change which is lowest.", "r²SCAN+rVV10 can choose the wrong magnetic order, or give one to a crystal that really has none."], "caution": "Some of these results are doubtful; see the notes after them.", "structure": {"cell": {"a": 6.757, "b": 7.156, "c": 7.399, "alpha": 113.19, "beta": 90.44, "gamma": 90.16}, "sites": [["Hg", "2i", 0.476, 0.7268, 0.7218], ["Ru", "1a", 0, 0, 0], ["Br", "2i", 0.1412, 0.6529, 0.8947], ["Br", "2i", 0.1565, 0.0971, 0.3268], ["Br", "2i", 0.2977, 0.1144, 0.8721], ["Br", "2i", 0.3519, 0.6298, 0.3436]], "relaxed_in": "r²SCAN+rVV10", "starting_structure": "a calculated one from the Alexandria database"}, "values": {"neel_temperature_K": null, "mean_field_temperature_K": null, "curie_weiss_temperature_K": 22, "model_keeps_the_order": false, "magnon_bandwidth_meV": null, "mean_spins_with_what_they_induce_μB": {"Ru": 2.0}, "chief_couplings": [{"pair": "Ru–Ru", "distance_Å": 6.76, "neighbours": 2, "spins": "parallel", "J_meV": 5.39}, {"pair": "Ru–Ru", "distance_Å": 7.16, "neighbours": 2, "spins": "opposed", "J_meV": -1.62}, {"pair": "Ru–Ru", "distance_Å": 7.4, "neighbours": 2, "spins": "parallel", "J_meV": -0.92}]}, "ground_state": {"method": "r²SCAN+rVV10", "program": "dft", "energy_above_hull_meV_per_atom": 19, "magnetic_order": "antiferromagnetic"}, "notes_on_the_results": {"notes": ["They are fitted to E = −Σ J e·e over pairs of unit vectors, so a positive J favours parallel spins. There are 4 couplings, out to 8.0 Å, which take in those of longer bonds. Of the couplings, 1 is too small to tell from none, and taken as none. The fit misses the energies by 0.85 meV per spin, where those energies span 15 meV per spin. So large a misfit could hide weak couplings that matter, so the results are rough.", "All of one atom's couplings add up to: Ru +12.2 meV. In such a sum each counts as positive where it favours this order. In the model, parallel spins lie 3.2 meV per spin above this order, with the structure held.", "Cooled in UppASD, the model ends in another collinear order, 1.8 meV per spin below this order. That gain is 23.2% of the cooled state's energy. In that state the Ru–Ru pairs at 7.40 Å that are parallel in this order have a mean cosine of −1.00.", "In a classical Monte Carlo (UppASD) the cooled state orders at 38 K, against 61 K in mean field. Since that state isn't the collinear order that was calculated, neither of its temperatures is given as a value.", "The remaining notes are on the crystal's structure and ground state.", "The crystal's relaxation began in space group C2/m with 11 atoms in the primitive cell, and didn't keep that symmetry."]}, "run_times": {"this_property": ["r²SCAN+rVV10 single point, 11 runs (spin-polarised): from 19 s (22 atoms, 32 k-points) to 46 s (44 atoms, 16 k-points) on 16 vCPUs (Intel Xeon), summing to 5.9 min.", "UppASD, classical Heisenberg Monte Carlo temperature scan with the model's ground state (2 spins and 6 couplings per cell, supercells of some thousands of spins): 32 s on 16 vCPUs (AMD EPYC).", "Together these used 1.7 vCPU-hours."]}}